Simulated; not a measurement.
{"formula": "Sc5In", "space_group": "Cmmm", "property": "altermagnetism and spin splitting", "method": {"name": "r²SCAN", "program": "dft", "known_error": "Its classing of a given order agreed with a second analysis for all 137 antiferromagnets in our tests, so it is as sure as the calculated order and structure."}, "caution": "The crystal's structure or ground state is in some doubt; see the notes after the results.", "structure": {"cell": {"a": 4.555, "b": 14.014, "c": 4.485}, "sites": [["Sc", "2a", 0, 0, 0], ["Sc", "4i", 0, 0.3324, 0], ["Sc", "4j", 0, 0.161, 0.5], ["In", "2c", 0.5, 0, 0.5]], "relaxed_in": "r²SCAN", "starting_structure": "a calculated one from the Alexandria database"}, "values": {"is_altermagnet": false, "largest_spin_moment_within_a_sphere_μB": 0.45}, "ground_state": {"method": "r²SCAN", "program": "dft", "energy_above_hull_meV_per_atom": 43, "magnetic_order": "antiferromagnetic"}, "notes_on_the_results": {"notes": ["In the calculated order, spins are opposed in half of the Sc1–Sc3 pairs at 3.18 Å and in half of the Sc2–Sc3 pairs at 3.20 Å. An element's sites are numbered as they come in the structure. The real crystal's pattern can be another.", "It isn't an altermagnet, since a translation takes one spin's atoms to the other's, which makes the two spins' bands the same at every k-point. None of the orders that were searched is one.", "The remaining notes are on the crystal's structure and ground state.", "DFT often gives a metal weak moments that the real one lacks, so this one's may not be real.", "In its magnetic order, a distortion shifts atoms by up to 0.03 Å, which is averaged out in the structure that is given."]}}